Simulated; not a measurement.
{"formula": "CaMg2As2", "space_group": "P-3m1", "property": "spin–orbit splittings at the band edges", "method": {"name": "r²SCAN with spin–orbit coupling", "program": "dft", "known_error": "In our tests on 11 semiconductors with no atom heavier than tellurium, r²SCAN's split-off energies were typically 5% under the measured ones (in Carrier and Wei, arXiv:cond-mat/0403409), while its gaps are usually too narrow, and its spin splittings have had only one test against measurement (Sakano et al., arXiv:1205.3005)."}, "notes": ["The bands, and so the gap, were made self-consistent with spin–orbit coupling, with no atom moved.", "The crystal has an inversion, which with time reversal keeps every level twofold, so no band's spins are split.", "The remaining notes are on the crystal's structure and ground state.", "The gap in r²SCAN is typically 20 to 30% too narrow, by our tests."], "structure": {"cell": {"a": 4.347, "c": 7.116}, "sites": [["Ca", "1a", 0, 0, 0], ["Mg", "2d", "1/3", "2/3", 0.3662], ["As", "2d", "1/3", "2/3", 0.7493]], "relaxed_in": "r²SCAN", "starting_structure": "a measured one from the Crystallography Open Database"}, "values": {"r²SCAN_gap_without_the_coupling_eV": 1.67, "r²SCAN_gap_with_the_coupling_eV": 1.61, "valence_top_at": "Γ", "conduction_bottom_at": "M", "valence_split_off_energy_eV": 0.28, "valence_spin_splitting_meV": 0, "valence_spin_splitting_coefficient_α_eV_Å": 0, "conduction_spin_splitting_meV": 0, "conduction_spin_splitting_coefficient_α_eV_Å": 0}, "ground_state": {"method": "r²SCAN", "program": "dft", "energy_above_hull_meV_per_atom": 0, "magnetic_order": "none"}, "notes_on_the_results": {"notes": ["Without the coupling, the valence edge at Γ has three levels within 142 meV. With it, the second pair of levels there lies 108 meV lower than the first, and the third 354 meV lower. That fits one threefold level which the crystal field has split, with a split-off energy of 280 meV, though the levels' orbitals weren't examined.", "Without the coupling, the conduction edge isn't a threefold level that lies clear of the other bands, so it gets no split-off energy."]}, "run_times": {"this_property": ["r²SCAN+SOC single point with band energies (5 atoms, 108 k-points, with a search for the band edges): 19 s on 16 vCPUs (AMD EPYC)."]}}